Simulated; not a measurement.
{"formula": "RbK2AsO4", "space_group": "I-42m", "property": "refractive index and optical absorption", "method": {"name": "r²SCAN by independent particles, moved to HSE06's gap, without excitons, local fields, phonons or spin–orbit coupling", "program": "dft", "known_error": "In our tests on 54 crystals with direct gaps over 1.2 eV, it missed the refractive index measured below the gap by 3% on average, while Abbe numbers were about a quarter too high, and absorption near the edge was often only half the measured."}, "notes": ["The remaining notes are on the crystal's structure and ground state.", "The gap in r²SCAN is typically 20 to 30% too narrow, by our tests."], "caution": "The crystal's structure or ground state is in some doubt; see the notes after the results.", "values": {"refractive_index_at_long_wavelengths": 1.58, "electronic_permittivity": 2.5, "refractive_index_at_589_nm": 1.6, "refractive_index_at_589_nm_by_polarisation": {"across c": 1.6, "along c": 1.59}, "birefringence_at_long_wavelengths": 0.004, "birefringence_at_589_nm": 0.004, "abbe_number": 52, "onset_of_direct_absorption_at_1_per_μm_eV": 5.88, "onset_above_band_gap_eV": 0.72, "onset_of_direct_absorption_at_10_per_μm_eV": 6.39, "direct_absorption_at_589_nm_per_μm": 0, "efficiency_of_an_ideal_solar_cell_0.5_μm_thick_by_direct_absorption_percent": 0.0}, "structure": {"cell": {"a": 6.432, "c": 7.44}, "sites": [["Rb", "2a", 0, 0, 0], ["K", "4d", 0, 0.5, 0.25], ["As", "2b", 0, 0, 0.5], ["O", "8i", 0.1542, 0.1542, 0.3708]], "relaxed_in": "r²SCAN", "starting_structure": "a calculated one, made by putting other elements into a structure from the Materials Project or the Crystallography Open Database and relaxing it with the learned potential PET-OMat"}, "ground_state": {"method": "r²SCAN", "program": "dft", "energy_above_hull_meV_per_atom": 36, "magnetic_order": "none"}, "notes_on_the_results": {"notes": ["Every transition is moved up by 1.05 eV, which makes the least direct gap 5.26 eV, as in HSE06. The band gap in HSE06 is 5.16 eV, and without phonons nothing is absorbed between the two.", "The transition across r²SCAN's least direct gap, at Γ, is weak: its Kane energy 2|p|²/m is 0.05 eV, as a mean over polarisations (0.07 across c and 0.00 along c). That is summed over the 2 transitions within about 0.03 eV of the lowest. The first transition at that point whose mean Kane energy is 1 eV or more lies 0.60 eV higher.", "Direct absorption that is under 1 per μm, but can still matter in a thick piece, begins at the least direct gap of 5.26 eV.", "Some polarisation reaches 1 per μm at 5.85 eV, and at 5.96 eV all of them do, a spread of 0.11 eV. By axis, it is first reached at 5.96 eV across c and 5.85 eV along c.", "Up to 12 eV, the mean ε₂, smoothed by 0.1 eV, has peaks of 2.3 at 8.2 eV, 2.4 at 8.9 eV, 2.0 at 10.2 eV and 2.3 at 11.7 eV.", "The onsets share the error of HSE06's gap. In our tests on crystals other than halides to which it gave 4 to 6 eV, HSE06 missed 14 measured band gaps by 0.4 eV on average, nearly always too narrow, and 28 edges of absorption by as much, either way.", "The remaining notes are on the crystal's structure and ground state.", "The crystal's relaxation moved far from the starting structure."]}, "run_times": {"this_property": ["HSE06 single point with band energies (8 atoms, 32 k-points, bands at 1 k-point): 6 s on 16 vCPUs (Intel Xeon).", "r²SCAN single point with independent-particle optics (8 atoms, 5×5×5 k-mesh, 64 bands, k·p interpolation between the k-points): 36 s on 4 vCPUs (Intel Xeon).", "r²SCAN single point with independent-particle optics (8 atoms, 5×5×5 k-mesh, 1 k-point for the optics, 17 empty bands): 9 s on 4 vCPUs (Intel Xeon).", "Together these used 4.6 vCPU-minutes."]}}